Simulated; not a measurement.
{"film": "amorphous In–Ga oxide (In:Ga = 1:1)", "defect": "an oxygen vacancy", "method": "Plane-wave PAW DFT in VASP 6.6.1, with the potentials In_d, Ga_d_GW, Zn, O and H, at 450 eV, in a periodic amorphous cell of about 72 metal atoms, made self-consistent at the one k-point (¼, ¼, ¼). Each run begins with a rough one in PBEsol, which in a charged cell gives a BRMIX warning, as it starts from neutral atoms. Every run is a single point at a structure that r²SCAN relaxed in our DFT code, in a cell that a learned potential had quenched. A defect's structure is a minimum from a search about one site. It needn't be the lowest there, nor its charge the stable one. The cell has one defect for about 100 O, and a uniform background cancels any charge. Its O are matched to the perfect film's by the least movement, which also names any vacant site, and a distance from the defect is from the nearest of that site and its H. r²SCAN and LAK are meta-GGAs, and HSE06 is a screened hybrid. A quadrupole coupling, as NMR sees it, is C_Q = eQV_zz/h, where V_zz is the largest principal value in size of the electric field gradient at the nucleus, with the atoms at rest and no spin. η is that tensor's asymmetry, from 0 to 1, and near 1 the sign of C_Q means little. Q is 2.85783 for ²H, −25.58 for ¹⁷O, 772 for ¹¹⁵In, 107 for ⁷¹Ga and 122 for ⁶⁷Zn, in mb (Pyykkö, Mol. Phys. 116, 1328, 2018), the last good to 8%. The cores are frozen, so their polarisation is left out. The atoms described are any H, any hydroxyl's O, the nearest metal to any H on metal and, where electrons are trapped, the nearby metal or pair of metals whose spheres gain most s electrons in r²SCAN. Beside an H, those must also match the metals that hold the electrons in our DFT code. If that leaves no O or no metal, the most changed one is added, which is that within 4 Å whose 1s level the defect moves most, up or down. In, Ga and Zn count as bonded to O within 2.65, 2.35 and 2.5 Å, and to H within 2.45, 2.2 and 2.25, and H to O within 1.3.", "film's_making": "The film is modelled by 8 cubic, periodic and stoichiometric cells of 180 atoms, with no surface and no hydrogen of their own. A learned potential cooled each from a melt, at 10 K/ps from 1,900 to 700 K, at no pressure. r²SCAN relaxed the cells to zero pressure, though a cube keeps a shear stress of about 1 GPa, and aged them: it put a vacancy (neutral, and +2) or a proton at each O, or a hydride beside each metal atom, relaxed, undid that and relaxed again, and kept any form that was over 0.04 eV lower with no O–O or metal–metal bond. A wider search can still find lower ones. A sputtered or ALD film isn't made so, and its structure may differ.", "known_errors": "Against PySCF's r²SCAN with all electrons in 11 small molecules, the gradients at In, Ga and Zn were on average 10 to 12% too small with the usual potentials, and 2 to 4% with semicore ones, which free the next s and p shells. With either they were about 4% too small at O, and 3% too large at H. In four cells of amorphous InGaZnO₄, semicore potentials raised In's by 10%, Ga's by 9% and Zn's by 4%. No value here is corrected for that. In five defects' cells with the usual potentials, a cutoff of 600 eV or four k-points moved an element's in r²SCAN by under 1% on average. No larger cell was tried, and no second code has repeated a film.", "lab_check": "Against seven measured couplings of Zn, Ga and O in crystalline oxides and hydroxides, r²SCAN's median miss was 20%, which misses our bar of 15%, LAK's 20% and HSE06's 18%. r²SCAN's were 20 to 26% too small at three Ga, 43% at the one Zn, and up to 17% too large at three O. With semicore potentials, which we tried afterwards, its median miss was 18%. We found none at In or H, or in a film.", "series": "Quadrupole couplings: oxygen vacancies in amorphous In–Ga oxide (In:Ga = 1:1)", "cell": {"name": "cell 7, site 87", "atoms_with_no_defect": "In36 Ga36 O108", "side_Å": 13.26, "film's_density_g/cm³": 6.02}, "charge": "0", "metals_about_the_vacant_site_in_the_perfect_film": "InGa2", "atoms_within_4_Å_of_the_defect_or_described_below,_by_their_numbers_in_this_cell,_xyz_in_Å": "the vacant site: 0.00 0.00 0.00; Ga 49: 1.35 -0.16 0.65; In 10: -0.39 -1.12 -1.14; O 97: 1.48 1.63 1.17; Ga 48: -0.13 2.43 0.77; O 155: -1.32 2.16 -0.63; O 138: 1.22 -0.97 2.34; O 98: -1.13 1.67 2.24; O 107: -2.33 -0.62 -1.87; O 91: 3.07 -0.29 -0.24; O 76: -1.39 -1.68 2.23; O 95: 1.46 2.33 -1.49; Ga 67: -2.10 0.04 2.49; O 157: -0.15 0.16 -3.29; O 111: 1.15 -2.09 -2.33; O 135: 1.19 -3.13 0.68; In 26: -0.27 2.20 -2.62; O 146: -1.14 -3.17 -0.88; Ga 66: 0.32 -2.64 2.30; O 121: -3.36 0.13 1.16; Ga 43: -3.51 0.05 -0.69", "nuclei": [{"nucleus": "¹⁷O of atom 97", "is": "the most changed O within 4 Å", "neighbours_(and_how_many_O_each_metal_has)": "Ga at 1.84 Å (4 O), Ga at 1.88 Å (3 O), In at 2.17 Å (6 O)", "from_the_defect_Å": 2.49, "in_the_perfect_film": "Ga at 1.86 Å (4 O), Ga at 1.90 Å (5 O), In at 2.10 Å (6 O)", "moved_from_there_Å": 0.18, "in_the_perfect_film_in_r²SCAN": {"C_Q_MHz": 4.94, "η": 0.05}, "C_Q_MHz": {"r²SCAN": 6.07, "LAK": 5.72, "HSE06": 6.27}, "η": {"r²SCAN": 0.14, "LAK": 0.12, "HSE06": 0.14}}, {"nucleus": "¹¹⁵In of atom 10", "is": "a metal with a share of the trapped electrons", "neighbours": "O at 2.14, 2.18, 2.20 and 2.51 Å; nearest metal Ga at 2.67 Å", "from_the_defect_Å": 1.65, "in_the_perfect_film": "O at 2.03, 2.08, 2.11, 2.13 and 2.32 Å; nearest metal Ga at 3.02 Å", "moved_from_there_Å": 0.41, "s_electrons_gained_in_r²SCAN": 0.13, "in_the_perfect_film_in_r²SCAN": {"C_Q_MHz": 166, "η": 0.23}, "C_Q_MHz": {"r²SCAN": -278, "LAK": -292, "HSE06": -297}, "η": {"r²SCAN": 0.87, "LAK": 0.83, "HSE06": 0.85}}, {"nucleus": "⁷¹Ga of atom 49", "is": "a metal with a share of the trapped electrons", "neighbours": "O at 1.88, 1.88 and 1.94 Å; nearest metal In at 2.67 Å", "from_the_defect_Å": 1.5, "in_the_perfect_film": "O at 1.82, 1.83, 1.86 and 1.88 Å; nearest metal Ga at 2.78 Å", "moved_from_there_Å": 0.34, "s_electrons_gained_in_r²SCAN": 0.07, "in_the_perfect_film_in_r²SCAN": {"C_Q_MHz": 10.4, "η": 0.44}, "C_Q_MHz": {"r²SCAN": -12.6, "LAK": -14.2, "HSE06": 13.1}, "η": {"r²SCAN": 0.99, "LAK": 0.87, "HSE06": 0.99}}], "other_atoms_within_4_Å": {"columns": "the atom (and its neighbours), its distance from the defect in Å, C_Q in MHz in the perfect film in r²SCAN, the same here in r²SCAN, LAK and HSE06, and η here in r²SCAN", "rows": ["Ga 48 (4 O, was 5 O) 2.55 -28.0 29.4 29.5 30.0 0.60", "O 155 (In2Ga) 2.61 4.77 4.54 4.23 4.76 0.60", "O 138 (InGa2) 2.82 5.57 5.61 5.24 5.82 0.34", "O 98 (Ga3) 3.01 6.02 6.29 5.90 6.50 0.64", "O 107 (In2Ga) 3.05 4.75 4.90 4.62 5.11 0.14", "O 91 (In3Ga) 3.09 -2.29 -1.88 -1.80 -1.90 0.83", "O 76 (Ga3) 3.12 5.06 4.64 4.32 4.86 0.51", "O 95 (In2Ga) 3.12 3.69 4.95 4.68 5.15 0.32", "Ga 67 (4 O) 3.26 15.5 16.4 16.2 16.7 0.61", "O 157 (In3Ga) 3.30 -2.97 -3.43 -3.20 -3.61 0.77", "O 111 (In3Ga) 3.34 2.02 1.72 1.62 1.78 0.52", "O 135 (InGa2) 3.42 2.53 2.83 2.64 2.94 0.70", "In 26 (5 O) 3.43 240 -234 -231 -247 0.95", "O 146 (In2Ga) 3.48 6.48 6.40 5.98 6.65 0.54", "Ga 66 (5 O) 3.52 19.8 21.2 21.3 21.9 0.71", "O 121 (InGa2) 3.56 5.24 5.28 4.90 5.48 0.66", "Ga 43 (4 O) 3.57 -19.2 -20.2 -20.3 -21.1 0.49"]}, "run_times": ["r²SCAN ground state, with core levels and field gradients, in VASP, 2 runs (179 to 180 atoms): 663 to 1,041 s each on 16 vCPUs (AMD EPYC).", "LAK ground state, with core levels and field gradients, in VASP (179 atoms): 1,111 s on 16 vCPUs (AMD EPYC).", "HSE06 ground state, with core levels and field gradients, in VASP (179 atoms): 3,544 s on 16 vCPUs (AMD EPYC)."]}